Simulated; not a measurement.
{"material": "amorphous Si₅₃Ca₂₃B₁₆Y₈ oxynitride with 39% N", "nominal_atomic_percent": {"B": 6.72, "Ca": 9.66, "N": 22.62, "O": 35.38, "Si": 22.26, "Y": 3.36}, "how_its_cells_were_made": "The learned potential PET-MAD-S 1.6 cooled 6 melts of about 100 atoms (starting temperature 4200 to 4400 K) at 120 K/ps, with its pressure corrected to DFT's, to 45% of their starting temperature, and then to 300 K in a few ps. VASP, in r²SCAN+rVV10 without spin, then relaxed each glass's atoms and volume at 0 K. Springs kept the hot anions from pairing. So fast a quench leaves more disorder than a real glass has, and the composition may really crystallise or unmix.", "caution": "Some of these results are doubtful; see the notes after them.", "cell": "Number 2 of 6. One cell's values scatter about the glass's.", "atoms_in_the_cell": {"B": 7, "Ca": 10, "N": 23, "O": 36, "Si": 22, "Y": 4}, "structure": {"method": "A learned potential's quench, last relaxed in r²SCAN+rVV10 by our DFT code.", "cubic_cell_side_angstrom": 11.004, "positions_angstrom": {"B": [[6.56, 2.38, 2.95], [8.91, 7.84, 7.27], [7.25, 9.45, 8.16], [9.66, 5.73, 6.15], [1.93, 3.26, 4.68], [8.62, 8.02, 2.85], [6.08, 4.43, 6.6]], "Ca": [[4.86, 3.61, 10.49], [2.26, 0.84, 5.61], [0.09, 4.75, 0.76], [10.76, 7.14, 9.1], [7.2, 1.65, 8.87], [6.38, 10.72, 5.27], [0.16, 2.2, 7.55], [7.39, 5.76, 4.14], [0.34, 10.17, 2.04], [0.65, 7.07, 3.53]], "N": [[0.9, 3.61, 9.56], [5.12, 7.23, 5.47], [0.05, 9.36, 8.76], [4.81, 4.47, 5.9], [9.81, 0.91, 2.63], [8.0, 5.19, 1.82], [9.76, 8.75, 6.44], [9.06, 7.84, 1.61], [9.24, 6.38, 7.24], [8.26, 8.07, 4.13], [0.81, 2.13, 1.04], [6.03, 5.39, 7.68], [3.11, 2.94, 4.14], [3.47, 8.26, 3.42], [9.88, 5.19, 4.96], [3.9, 9.47, 0.91], [1.2, 5.73, 7.69], [9.13, 2.41, 4.95], [7.99, 8.19, 8.28], [0.77, 3.11, 5.28], [4.16, 5.49, 3.45], [3.57, 6.65, 1.01], [3.74, 10.53, 9.09]], "O": [[2.66, 1.62, 7.64], [8.67, 10.65, 4.77], [1.6, 5.36, 2.38], [3.59, 6.85, 7.46], [3.35, 5.25, 9.57], [4.73, 1.04, 1.25], [8.94, 2.82, 7.68], [10.48, 3.55, 2.88], [5.01, 2.01, 9.0], [9.48, 6.0, 10.62], [1.62, 10.22, 10.83], [7.23, 7.11, 10.84], [2.53, 10.95, 3.33], [7.51, 10.46, 9.05], [6.22, 9.56, 7.25], [7.04, 1.44, 6.54], [0.31, 1.03, 9.54], [3.91, 10.19, 5.46], [1.56, 8.41, 6.8], [10.05, 10.26, 0.1], [7.15, 1.3, 3.57], [9.3, 2.99, 0.7], [1.48, 8.23, 1.7], [5.71, 3.18, 3.67], [7.18, 3.95, 10.4], [3.07, 8.1, 9.77], [3.58, 3.89, 1.33], [6.88, 2.71, 1.67], [6.64, 10.16, 1.0], [5.13, 10.32, 3.18], [2.8, 1.82, 10.32], [2.38, 6.54, 5.19], [10.77, 9.12, 3.95], [0.49, 10.93, 6.5], [7.25, 4.0, 5.99], [1.34, 6.16, 10.36]], "Si": [[10.31, 2.25, 1.81], [4.85, 6.08, 6.67], [1.18, 2.18, 10.38], [4.45, 4.01, 4.3], [3.89, 6.92, 4.39], [3.08, 8.18, 1.73], [7.84, 3.78, 0.89], [8.39, 6.48, 0.8], [5.18, 10.52, 1.5], [3.18, 5.29, 2.03], [1.7, 4.96, 9.08], [8.11, 2.61, 6.32], [8.79, 1.06, 3.91], [0.2, 9.48, 7.12], [2.94, 6.62, 10.46], [0.2, 10.43, 9.99], [3.12, 9.69, 10.38], [3.69, 9.92, 3.85], [3.59, 1.23, 8.91], [9.42, 9.16, 4.82], [10.32, 3.59, 4.51], [2.04, 6.81, 6.79]], "Y": [[7.7, 5.9, 9.01], [2.93, 1.86, 1.96], [8.1, 9.28, 10.82], [4.13, 9.1, 7.38]]}}, "density": {"method": "The volume that VASP's r²SCAN+rVV10 gave after the learned potential's quench.", "known_error": "It was 4% from the measured density (root mean square) in 45 oxide glasses and dense films.", "g_per_cm3": 2.93}, "thermal_conductivity": {"method": "Calculated by the harmonic theory of Allen and Feldman, in r²SCAN+rVV10 without spin, by our plane-wave PAW DFT code. That relaxed the cell's atoms again at its volume, to 0.003 eV/Å, and found its force constants by perturbation theory, at 500 eV and Γ. They were interpolated to 4×4×4 wavevectors, with the long-ranged forces of the Born charges. A mode's diffusivity sums its couplings to the others by the heat flux, and we gave that sum's delta function a Gaussian's standard deviation of 1.4 meV, which is four spacings of the lower half of the modes. The modes have Bose–Einstein statistics, and the structure is frozen at every temperature. Anharmonicity, the long free paths of sound waves, any electrons' heat and a film's interfaces are left out.", "known_error": "It usually reads low, and it failed its check on films. For about 55 bulk oxide glasses at room temperature, it gave a median 0.8 of the measured value, and 0.65 to 1.1 for eight in ten. About a quarter of those were measured as diffusivities, which we multiplied by our own heat capacities. For 19 oxide and nitride films the median was 0.8 too, but that range was 0.5 to 1.6, and it predicted the changes between one laboratory's films no better than assuming none. In–Zn and In–Ga–Zn oxides read 0.45 to 0.75, and no oxide of Hf or Zr could be checked. Other temperatures are nearly unchecked, and the cold values can be much lower still, as Si₃N₄'s was at 100 K.", "at_300_k_w_per_m_k": 0.805, "along_x_y_and_z_at_300_k_w_per_m_k": [0.708, 0.889, 0.817], "by_temperature_w_per_m_k": {"100 K": 0.416, "150 K": 0.572, "200 K": 0.677, "250 K": 0.751, "300 K": 0.805, "400 K": 0.877, "500 K": 0.921, "600 K": 0.949}}, "dielectric_response": {"method": "Perturbation theory in r²SCAN+rVV10 by our DFT code, on a shifted 2×2×2 mesh, with the ions' part from the harmonic modes at Γ. One soft mode can dominate that part in a cell.", "known_error": "These weren't themselves checked against measurements. In 356 oxide cells both constants were a median 2% above those of a method in VASP, whose static constant erred by about 25% against measured oxides. That one was 1.6 to 1.8 times too high for five of nine films with much La or Zr, and only 0.4 to 0.6 of the four highest measured constants, those of Nb₂O₅, SrTa₂O₆, LaLuO₃ and a bismuth borate.", "electronic_dielectric_constant": 3.13, "static_dielectric_constant": 8.97, "mean_born_charges_e": {"B": 1.88, "Ca": 2.41, "N": -2.18, "O": -1.95, "Si": 3.11, "Y": 3.63}}, "notes_on_the_results": {"caution": ["In this cell, as last relaxed in r²SCAN+rVV10 by our DFT code, boron has only two neighbours within 2 Å at 3 of 7 sites. The learned potential's fast quench often leaves such atoms, which a real glass needn't have. In r²SCAN+rVV10, cells with them typically have a harmonic mode at 1,800 to 2,100 cm⁻¹, which cells without them lack."]}, "run_times": ["r²SCAN+rVV10 relaxation, perturbation theory with a field and Allen–Feldman sums in our DFT code (102 atoms): 445 s on 16 vCPUs (AMD EPYC)."]}